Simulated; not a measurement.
{"formula": "Ca2Ga3Al2", "space_group": "C2/m", "property": "orbital make-up of the electronic states", "method": {"name": "r²SCAN, with Löwdin's projections of the states", "program": "our DFT code", "known_error": "In our tests on 61 crystals, our DFT code and VASP agreed within 0.05 eV on a centre and 1 point on a share nine times in ten, but another choice of orbitals often changes a share by 10 to 60% of itself, and typically moves a centre by 0.1 eV, or by 0.3 for an early metal's d and 0.7 for a metal's p."}, "notes": ["Our DFT code projects the states on free atoms' orbitals, made orthogonal by Löwdin's method, and our own script averages over energy, so counts and shares are approximate.", "A shell's centre is the mean energy of the middle 80% of its filled states, over all its element's atoms, and its marks are the means around their 10% and 90% points. Its count includes its share of the bonds, so a formally empty shell has one too.", "Energies are from the Fermi level, and states are counted down to −17 eV. A shell may have gaps between its marks, so its centre is a mean and needn't be a level. Weight in a distant band can pull a mark far out, and the centre too.", "Densities of states are of both spins, and are converged to about 5%, except beside narrow peaks and in dips. Those at the Fermi level are averaged over about 0.1 eV, so beside a steep edge they take in its tail.", "The rest of the states lies in shells that aren't named, such as most elements' outer s, or in no orbital, as between the atoms. Most metals' empty p shells aren't projected on, so their neighbours' counts and shares take in part of that weight.", "The empty d shell of Ca is projected on for the shares, and not for the counts.", "The d shell of Ca is wide enough to take in part of the neighbours' states, so its weight at the Fermi level can be too high."], "values": {"filled_shells": {"Ga 4s": {"electrons_per_atom": 1.1, "centre_eV": -6.71, "lower_mark_eV": -9.6, "upper_mark_eV": -2.1}, "Ga 4p": {"electrons_per_atom": 2.5, "centre_eV": -3.18, "lower_mark_eV": -7.2, "upper_mark_eV": -0.8}, "Al 3p": {"electrons_per_atom": 2.3, "centre_eV": -3.1, "lower_mark_eV": -8.1, "upper_mark_eV": -0.8}}, "states_at_the_fermi_level_per_eV_per_atom": 0.28, "mean_states_per_eV_per_atom_in_ranges_from_the_fermi_level": {"−1.5 to 0 eV": 0.39, "−0.3 to 0 eV": 0.27, "0 to 0.3 eV": 0.29, "0 to 1.5 eV": 0.37}, "shares_at_the_fermi_level_percent": {"Ga 4p": 32, "Ca 3d": 27, "Al 3p": 20, "Ga 4s": 10, "the rest": 12}, "states_at_the_fermi_level_per_eV_per_atom_of_its_element": {"Ca 3d": 0.26, "Ga 4s": 0.064, "Ga 4p": 0.21, "Al 3p": 0.19}}, "structure": {"cell": {"a": 11.32, "b": 4.267, "c": 6.765, "beta": 116.04}, "sites": [["Ca", "4i", 0.3576, 0, 0.2197], ["Ga", "2a", 0, 0, 0], ["Ga", "4i", 0.0867, 0, 0.4271], ["Al", "4i", 0.3396, 0, 0.7165]], "relaxed_in": "r²SCAN", "starting_structure": "a calculated one from the Alexandria database"}, "ground_state": {"method": "r²SCAN", "program": "our DFT code", "energy_above_hull_meV_per_atom": 83, "magnetic_order": "none"}, "notes_on_the_results": {"notes": ["Within 1.5 eV of the Fermi level the density of states, per eV and atom and averaged over about 0.1 eV, is highest (0.52) at −1.15 eV. Within 1.5 eV of the Fermi level it is lowest (0.26) at −0.30 eV."]}, "run_times": {"this_property": ["Our DFT code, r²SCAN single point with density of states, 2 runs (7 atoms, 486 k-points, 3,179-point k-mesh for the density of states): 23 s each on 16 vCPUs (AMD EPYC).", "Of these, the runs added for the analysis of the shells (methods run: r²SCAN) used 6.1 vCPU-minutes.", "Of these, the runs added for the analysis of the Fermi level (methods run: r²SCAN) used 6.1 vCPU-minutes.", "A calculation may also rest on runs that weren't added for it."]}}